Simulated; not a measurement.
{"formula": "AgSn5As4", "space_group": "I4/mmm", "property": "Mössbauer parameters", "of": {"nucleus": "119Sn"}, "method": {"name": "r²SCAN", "program": "dft", "known_error": "In our tests its isomer shifts missed 27 measured ones by 0.12 mm/s on average, and its splittings were typically a quarter off, and too large for tin(II)."}, "notes": ["The parameters are for atoms at rest. Velocities are for the γ ray of 23.87 keV. The splitting has the sign of eQVzz, for the excited level's tabulated quadrupole moment Q of −132 mb (Stone, IAEA, INDC(NDS)-0833, 2021). A site's number counts its element's sites in the structure's order.", "The isomer shift is against CaSnO₃ or SnO₂, from the density at the nucleus by a straight line that is fitted to the measured shifts of 27 sites. How well it ranks similar crystals hasn't been tested.", "Spin–orbit coupling is left out, which can move the gradients at and beside Sn. In our tests it moved some heavy elements' by next to nothing, and Bi's in Bi₂Se₃ by over half.", "The remaining notes are on the crystal's structure and ground state.", "r²SCAN puts grey tin, the reference for Sn, about 0.1 eV per atom too far below white tin, the metal (against the real difference in Mehl et al., arXiv:2010.07168). So a metal's formation energy can be about 0.1 eV too high for each Sn atom, as our fit to measured intermetallics also finds, with a wide scatter. That changes its energy above the hull only where elemental Sn is a competing phase."], "structure": {"cell": {"a": 4.059, "c": 28.984}, "sites": [["Ag", "2a", 0, 0, 0], ["Sn", "2b", 0, 0, 0.5], ["Sn", "4e", 0, 0, 0.1022], ["Sn", "4e", 0, 0, 0.3009], ["As", "4e", 0, 0, 0.1992], ["As", "4e", 0, 0, 0.399]], "relaxed_in": "r²SCAN", "starting_structure": "a calculated one from the Alexandria database"}, "values": {"sites": {"Sn1": {"isomer_shift_mm_per_s": 2.62, "quadrupole_splitting_mm_per_s": -0.83, "Vzz_1e21_V_per_m2": 9.97, "asymmetry": 0, "Vzz_axis": "along c (towards a neighbouring As)"}, "Sn2": {"isomer_shift_mm_per_s": 2.53, "quadrupole_splitting_mm_per_s": 0.17, "Vzz_1e21_V_per_m2": -2.08, "asymmetry": 0, "Vzz_axis": "along c (along its bonds to Ag and As)"}, "Sn3": {"isomer_shift_mm_per_s": 2.59, "quadrupole_splitting_mm_per_s": -0.14, "Vzz_1e21_V_per_m2": 1.71, "asymmetry": 0, "Vzz_axis": "along c (towards a neighbouring As)"}}, "mean_isomer_shift_mm_per_s": 2.57}, "ground_state": {"method": "r²SCAN", "program": "dft", "energy_above_hull_meV_per_atom": 77, "magnetic_order": "none"}, "notes_on_the_results": {"notes": ["At Sn2, a coarser mesh of k-points changes the quadrupole splitting by 0.03 mm/s.", "At Sn3, a coarser mesh of k-points changes the quadrupole splitting by 0.02 mm/s.", "By Löwdin's projections, Sn1's valence shell holds 1.72 s and 2.52 p electrons, of which the p orbital along the axis of Vzz holds 0.67 electrons, and the two across it 0.92 each on average; Sn2's valence shell holds 1.59 s and 2.19 p electrons, of which the p orbital along the axis of Vzz holds 0.78 electrons, and the two across it 0.70 each on average; Sn3's valence shell holds 1.58 s and 2.09 p electrons, of which the p orbital along the axis of Vzz holds 0.69 electrons, and the two across it 0.70 each on average. These counts move charge from anions to cations, so they compare only between sites with like neighbours, and to about 0.03 electron. In our tests such counts followed large changes of a gradient, but not always those of about 10%. In a few test crystals an s electron was worth about +3.6 mm/s of shift, and a p electron −0.4."]}, "run_times": {"this_property": ["r²SCAN single point with electric field gradients, 2 runs (10 atoms): 12 s (1,024 k-points) and 24 s (1,600 k-points) on 16 vCPUs (Intel Xeon).", "r²SCAN single point (10 atoms, 400 k-points): 37 s on 4 vCPUs (Intel Xeon).", "Together these used 12 vCPU-minutes."]}}